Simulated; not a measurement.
{"formula": "Y3Fe4Si4", "space_group": "I-43m", "property": "altermagnetism and spin splitting", "method": {"name": "r²SCAN", "program": "dft", "known_error": "Its classing of a given order agreed with a second analysis for all 137 antiferromagnets in our tests, so it is as sure as the calculated order and structure."}, "notes": ["The remaining notes are on the crystal's structure and ground state.", "r²SCAN puts the magnetic metals Cr, Fe and Co too low in energy beside many of their compounds, so one that has been made can seem unstable, most of all where that element is among its competing phases.", "r²SCAN can give a metal moments that are too large, or that the real one lacks, and can choose the wrong order."], "values": {"is_altermagnet": false, "largest_spin_moment_within_a_sphere_μB": 2.06, "best_other_order_less_best_altermagnet_meV_per_magnetic_atom": -13}, "structure": {"cell": {"a": 7.214}, "sites": [["Y", "6b", 0, 0.5, 0.5], ["Fe", "8c", 0.1294, 0.1294, 0.1294], ["Si", "8c", 0.3095, 0.3095, 0.3095]], "relaxed_in": "r²SCAN", "starting_structure": "a calculated one from the Alexandria database"}, "ground_state": {"method": "r²SCAN", "program": "dft", "energy_above_hull_meV_per_atom": 118, "magnetic_order": "antiferromagnetic"}, "notes_on_the_results": {"notes": ["In the calculated order, spins are parallel out to 2.64 Å, and opposed in all of the Fe–Fe pairs at 4.37 Å and in none at 5.66 Å. The real crystal's pattern can be another.", "It isn't an altermagnet, since a translation takes one spin's atoms to the other's, which makes the two spins' bands the same at every k-point. Of the orders that were searched, the best altermagnet lies 13 meV per Fe higher."]}}